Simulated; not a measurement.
{"formula": "CuMn2O6", "space_group": "P-31m", "property": "optical response and colour of a metal", "method": {"name": "r²SCAN+U (U = 3 eV on Cu and 1.7 eV on Mn)", "program": "dft", "known_error": "In our tests on 21 metals, its reflectance near 633 nm missed the measured one by 4 percentage points in the median, but by 19 to 28 in copper, TiN and AuAl₂, and in an earlier test by 38 in VN."}, "notes": ["The spectrum is that of independent particles, without local fields or spin–orbit coupling. The free electrons' damping isn't calculated, but taken as 0.1 eV. The transitions between bands are smeared by 0.1 eV, and their lifetimes, which would smooth peaks and dips, are left out.", "A reflectance is a flat surface's at normal incidence, and the colour is that of its mirror reflection in daylight. They and ε are means over polarisations. The film is free-standing and has that mean ε, and the sunlight is AM1.5G. The sphere is far smaller than the wavelength, and a value for a range is a mean over photon energy. The dip is the lowest clear local minimum from 390 to 750 nm, and its place is only rough.", "These are the figures of the magnetic order that is given, and can change much with that order. The plasma energy and colour can be far off if the moments are false. Its magnetic order, with its orbitals, has less symmetry than the structure, and so adds to any difference between polarisations. Domains, or warmth, would average that part out.", "The lowest plasmon is taken as the first energy at which ε₁ rises through zero with an ε₂ under 2, or under 5 if that zero is sharp. The strongest peak of energy loss can lie far higher. Over 8 eV ε₁ often grazes zero, so the plasmon can be many eV wide, and another zero could have counted. Its energy hasn't been tested against measurement.", "The remaining notes are on the crystal's structure and ground state.", "r²SCAN+U can choose the wrong magnetic order, or give one to a crystal that really has none."], "caution": "The crystal's structure or ground state is in some doubt; see the notes after the results.", "values": {"unscreened_plasma_energy_of_free_electrons_eV": 1.48, "polarisation_of_plasmon_and_onset": "along c", "lowest_plasmon_eV": 9.55, "interband_onset_eV": null, "reflectance_percent": {"450 nm": 28, "550 nm": 31, "633 nm": 30, "650 nm": 30}, "permittivity_at_633_nm": {"ε1": 6.7, "ε2": 5.7}, "dip_in_reflectance": {"wavelength_nm": 460, "reflectance_percent": 28}, "interband_ε2": {"0.5 eV": 13, "0.75 eV": 11, "1 eV": 6.8, "1.25 eV": 8.5, "1.5 eV": 7.5, "2 eV": 5.8, "3 eV": 6.5, "5 eV": 7.0}, "colour_CIELAB": {"L*": 62, "a*": -2, "b*": 4, "C*": 4}, "sunlight_absorbed_by_an_opaque_piece_percent": 68, "daylight_through_a_10_nm_film_percent": 52, "width_of_hyperbolic_range_eV": null, "absorption_of_a_small_sphere_in_water_um2_per_um3": {"400 to 700 nm": 13, "700 to 1350 nm": 6.4}, "mean_interband_ε2_from_800_to_2500_nm": 8.9}, "structure": {"cell": {"a": 4.856, "c": 4.164}, "sites": [["Cu", "1a", 0, 0, 0], ["Mn", "2d", "1/3", "2/3", 0.5], ["O", "6k", 0.3539, 0, 0.2552]], "relaxed_in": "r²SCAN+U (U = 3 eV on Cu and 1.7 eV on Mn)", "starting_structure": "a calculated one, made by putting other elements into a structure from the Materials Project or the Crystallography Open Database and relaxing it with the learned potential PET-OMat"}, "ground_state": {"method": "r²SCAN+U", "program": "dft", "energy_above_hull_meV_per_atom": 151, "magnetic_order": "ferrimagnetic"}, "notes_on_the_results": {"notes": ["The free electrons' plasma energy is 1.48 eV (1.4 across c and 1.6 along c). The plasmon is given for light polarised along c, where the crystal conducts best. That polarisation's ε₁ first rises through zero at 0.52 eV, but with an ε₂ of 17 that is too damped to count as a plasmon. The lowest zero that is sharp, or has little loss, is the plasmon at 9.55 eV.", "Up to 8 eV, the mean ε₂ of the transitions between bands has a local peak of 9.3 at 4.4 eV. For light polarised along c, the ε₂ of the transitions between bands is already over 1 at 0.3 eV, the lowest energy that is looked at, so no onset is given. A clear window, in which it stays under 1 just above the plasmon, is looked for only where the plasmon lies under 5 eV.", "At 633 nm, by axis, ε is 9.3 + 5.0i across c and 1.5 + 7.0i along c. Depending on the polarisation, the reflectance runs from 24 to 35%, a contrast of 11 points.", "Between 0.5 and 5 eV, a small sphere of it in water absorbs with its most prominent peak at 0.92 eV, where its cross-section for each volume is 7.4 μm² per μm³ and ε is 0.53 + 5.3i for the polarisation that absorbs most. By 5 eV that cross-section has risen further, to 50. The sphere's plasmon needs ε₁ near −3.5 and a small ε₂.", "From 6.31 eV to 7.30 eV, ε₁ is negative for one polarisation and positive for another, and that is the widest of several such stretches. But to count as hyperbolic it has to be larger in size than ε₂ in both, and no such range is 0.05 eV wide. Within that stretch it comes nearest at 6.88 eV, where ε is −1.1 + 4.0i across c and 1.2 + 3.5i along c.", "The order of its spins splits polarisations that the structure makes alike, so its contrast between polarisations and any hyperbolic range may owe something to that order, and aren't given as values.", "The remaining notes are on the crystal's structure and ground state.", "In its magnetic order, a distortion strains the crystal by up to 2.7% and shifts atoms by up to 0.07 Å, which is averaged out in the structure that is given.", "The crystal comes out as a metal with its U, which suits insulators: a U favours moments, and an order of charges or orbitals that would open a gap can be missed."]}, "run_times": {"this_property": ["r²SCAN+U single point with independent-particle optics (9 atoms, 1,008 k-points, 85 bands, k·p interpolation between the k-points, spin-polarised): 63 s on 16 vCPUs (AMD EPYC)."]}}